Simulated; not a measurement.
{"formula": "La4Sb2PTe", "space_group": "P2/m", "property": "Bader charges", "method": {"name": "r²SCAN+rVV10, with Bader's analysis of the density", "program": "our DFT code", "known_error": "In our tests on over 100 crystals, our DFT code's and VASP's mean charges of an element differed by 0.01 e in the median, and by about 0.3 e at most, in perchlorates, where our DFT code's match a calculation with all the electrons."}, "notes": ["A Bader charge is not an oxidation state: in a salt it's usually smaller, and in an alloy it also counts how the atoms share the space.", "Our own script averages the atoms' charges, and gives any maximum of the density on a bond between two like atoms of a non-metal or metalloid to those atoms.", "Electrons between the atoms, as in an electride, count as an atom's unless the density has a maximum there.", "The values leave out spin–orbit coupling."], "values": {"mean_charges_e": {"La": 1.6, "Sb": -1.63, "P": -1.81, "Te": -1.35}, "mean_basin_volumes_Å3": {"La": 24.0, "Sb": 43.6, "P": 36.2, "Te": 41.6}}, "structure": {"cell": {"a": 7.804, "b": 4.511, "c": 7.857, "beta": 109.35}, "sites": [["La", "2m", 0.2621, 0, 0.7664], ["La", "2n", 0.2535, 0.5, 0.2372], ["Sb", "1a", 0, 0, 0], ["Sb", "1f", 0, 0.5, 0.5], ["P", "1e", 0.5, 0.5, 0], ["Te", "1g", 0.5, 0, 0.5]], "relaxed_in": "r²SCAN+rVV10", "starting_structure": "a calculated one from the Alexandria database"}, "ground_state": {"method": "r²SCAN+rVV10", "program": "our DFT code", "energy_above_hull_meV_per_atom": 44, "magnetic_order": "none"}, "run_times": {"this_property": ["Our DFT code, r²SCAN+rVV10 single point with Bader charges (8 atoms, 336 k-points): 17 s on 16 vCPUs (AMD EPYC)."]}}